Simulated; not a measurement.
{"formula": "CuRhF6", "space_group": "R-3", "property": "core-level shift in X-ray photoemission", "of": {"line": "Rh 3d", "reference": "rhodium, in space group 225"}, "method": {"name": "r²SCAN without spin–orbit coupling, with a core electron taken out of one atom in a supercell of 64 atoms, and the valence electrons relaxed (ΔSCF). Our own script subtracts the reference crystal's result", "program": "VASP 6.6.1, with our DFT code and pydefect 0.10.1 for a charged supercell's images", "known_error": "Our only tests on magnets were ten lines of Fe, Co, Ni, NiO, Co₃Sn₂S₂, CuBi₂O₄ and VN (to which r²SCAN gives moments), of which divalent Cu's lay 1.5 eV below the measured one, and the others from 0.7 below to 0.4 above, while in ionic oxides without moments most lines were about 1 eV too high."}, "notes": ["The hole leaves the supercell charged. The screening part includes a correction of +0.09 eV for its periodic images, with the electrons' permittivity of 21.9 to 31.2 that our DFT code gives in PBEsol+U.", "Counted from the valence band's top, as the known error's measurements of such crystals are too, a shift tells as much of that top as of the atom's charge. Counted from the Fermi level, as most spectra are, the line would lie higher by up to that top's real distance from the conduction band. The top is r²SCAN's, whose error differs between kinds of state, so a small shift between two crystals with unlike tops may be the functional's.", "A positive shift is a higher binding energy than the reference's. The initial-state part is from the level's depth in the ground state, and the screening part is positive where the hole is screened less well than in the reference. Satellites, vibrations and surfaces are left out.", "The level's depth is from the crystal's own cell, and the screening part from two runs of the supercell with the same settings, with the hole and without. There the hole's atom is a species of its own, and the others may have softer PAW files.", "The reference was calculated at its measured structure.", "The remaining notes are on the crystal's structure and ground state.", "r²SCAN can choose the wrong magnetic order, or give one to a crystal that really has none."], "caution": "Some of these results are doubtful; see the notes after them.", "structure": {"cell": {"a": 4.855, "c": 13.453}, "sites": [["Cu", "3a", 0, 0, 0], ["Rh", "3b", 0, 0, 0.5], ["F", "18f", -0.001, 0.3478, 0.25]], "relaxed_in": "r²SCAN", "starting_structure": "a calculated one from the Open Quantum Materials Database"}, "values": {"binding_energy_from_the_valence_band_top_eV": 308.4, "binding_energy_shift_eV": 1.2, "initial_state_part_eV": 0.53, "screening_part_eV": 0.67, "counted_from": "the valence band's top", "reference_counted_from": "the Fermi level"}, "ground_state": {"method": "r²SCAN", "program": "our DFT code", "energy_above_hull_meV_per_atom": 0, "magnetic_order": "ferromagnetic"}, "notes_on_the_results": {"notes": ["The spins were started in the crystal's ferromagnetic order. The reference, rhodium, is calculated with no moments allowed, so any shift includes what the moments themselves do. The calculated moment on Rh, if it is real, would split the line into a multiplet. That is left out, since the level is averaged over both spins, so a spectrum's tallest peak may lie elsewhere. The hole changes its atom's valence moment from 0.4 to 0.0 μB. A real line then has satellites, and this is the energy of its best screened part.", "In r²SCAN, whose gaps are usually too narrow, the hole pulls an empty level down to the valence band, and 0.1 electrons fall into it. That makes the energy less sure than usual. If a real hole does so too, its line has satellites, and this is the energy of its best screened part.", "The remaining notes are on the crystal's structure and ground state.", "Without a U, the gap in r²SCAN of a compound with moments on an open d shell can be several times too narrow.", "The ground state leaves out spin–orbit coupling, which is strong on Rh, and can change or remove the moments, and with them the order and any gap."]}, "run_times": {"this_property": ["Our DFT code, PBEsol+U DFPT permittivity and Born charges with their ground state (8 atoms, 432 k-points, 1,944-point non-uniform k-mesh for the field's response in a reduced basis, spin-polarised): 13 min on 32 vCPUs (Intel Xeon).", "pydefect, image-charge correction: 3 s on 4 vCPUs (AMD EPYC).", "Its runs, timed or not, include those on its reference."]}}